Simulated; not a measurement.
{"material": "amorphous Sb₁₄Te₈₆", "nominal_atomic_percent": {"Sb": 14.0, "Te": 86.0}, "how_its_cells_were_made": "A learned potential (a NEP) cooled 6 melts of about 100 atoms (starting temperature 1200 K) at 0.7 to 2.1 K/ps, under 0.3 GPa, and another, PET-MAD, annealed them. VASP, in r²SCAN+rVV10 without spin, then relaxed each glass's atoms and volume at 0 K. The melts were cooled under a load, which was chosen to bring six trial glasses near their measured densities. So fast a quench leaves more disorder than a real glass has, and the composition may really crystallise or unmix.", "cell": "Number 4 of 4. One cell's values scatter about the glass's.", "atoms_in_the_cell": {"Sb": 14, "Te": 86}, "structure": {"method": "A learned potential's quench, last relaxed in r²SCAN+rVV10 by our DFT code.", "cubic_cell_side_angstrom": 15.363, "positions_angstrom": {"Sb": [[0.19, 2.29, 4.06], [5.39, 7.84, 8.99], [14.79, 4.66, 15.11], [1.98, 6.37, 8.35], [5.3, 12.71, 0.84], [14.38, 7.28, 3.59], [6.83, 14.51, 11.67], [8.13, 7.75, 3.71], [13.61, 0.56, 2.67], [6.2, 2.34, 14.08], [1.7, 15.23, 7.27], [10.61, 7.07, 11.68], [3.99, 8.49, 1.41], [12.51, 8.16, 15.35]], "Te": [[9.71, 7.95, 14.19], [10.43, 2.08, 11.75], [14.73, 11.96, 8.59], [6.37, 10.41, 9.65], [0.65, 10.81, 12.35], [11.11, 3.96, 9.78], [4.53, 9.14, 6.09], [10.49, 2.13, 0.52], [13.69, 13.77, 5.35], [1.5, 5.89, 3.44], [13.59, 11.9, 2.19], [5.46, 4.98, 1.78], [9.09, 11.99, 14.44], [8.62, 4.01, 12.81], [2.25, 3.93, 6.84], [4.98, 7.25, 3.83], [10.3, 14.47, 2.08], [1.66, 8.28, 6.35], [7.89, 4.44, 9.1], [11.19, 9.81, 2.02], [10.88, 2.73, 3.64], [9.04, 14.93, 8.82], [11.3, 14.03, 7.36], [3.2, 9.78, 13.33], [13.97, 3.17, 9.46], [0.18, 14.02, 1.93], [4.48, 2.19, 4.07], [11.49, 5.67, 6.67], [14.42, 14.64, 11.71], [14.37, 0.84, 6.55], [10.92, 10.02, 8.79], [12.86, 5.5, 12.8], [2.29, 0.35, 3.84], [7.79, 15.34, 14.21], [3.58, 12.68, 8.07], [6.13, 0.82, 2.36], [12.66, 0.5, 10.03], [13.29, 11.94, 11.43], [8.09, 2.29, 7.14], [1.6, 13.93, 9.85], [7.86, 5.49, 5.34], [2.46, 10.58, 2.69], [4.26, 4.58, 11.05], [6.26, 10.01, 0.68], [13.03, 10.15, 7.05], [2.55, 12.15, 15.3], [11.31, 13.61, 14.41], [0.84, 12.56, 6.1], [9.04, 12.94, 10.96], [8.06, 7.35, 7.73], [8.14, 9.33, 11.56], [1.42, 3.67, 1.68], [1.14, 7.03, 14.86], [3.53, 4.71, 13.83], [15.31, 6.62, 11.87], [4.4, 12.45, 3.5], [15.28, 9.11, 0.93], [12.73, 5.85, 1.74], [4.14, 0.55, 0.24], [3.12, 14.07, 13.18], [6.62, 6.85, 11.45], [7.78, 13.1, 5.0], [5.47, 1.96, 11.35], [9.18, 0.35, 4.37], [14.07, 5.29, 5.67], [1.05, 1.02, 14.85], [10.05, 4.78, 15.09], [8.38, 12.41, 1.99], [14.6, 6.09, 9.12], [1.66, 2.38, 9.02], [11.02, 2.95, 6.5], [5.11, 12.34, 12.31], [5.17, 4.48, 8.01], [11.03, 8.24, 4.29], [6.15, 14.06, 8.2], [13.34, 11.71, 14.7], [12.56, 8.95, 10.79], [8.0, 4.19, 2.76], [13.33, 1.66, 0.02], [1.23, 9.81, 9.75], [10.14, 11.94, 5.91], [0.99, 3.09, 12.99], [5.35, 1.39, 7.78], [2.96, 7.9, 11.12], [7.55, 9.54, 5.89], [5.86, 6.32, 14.66]]}}, "density": {"method": "The volume that VASP's r²SCAN+rVV10 gave after the learned potential's quench.", "known_error": "It was about 4% under the measured density in 32 chalcogenide glasses and films.", "g_per_cm3": 5.81}, "thermal_conductivity": {"method": "Calculated by the harmonic theory of Allen and Feldman, in r²SCAN+rVV10 without spin, by our plane-wave PAW DFT code. That relaxed the cell's atoms again at its volume, to 0.003 eV/Å, and found its force constants by perturbation theory, at 300 eV and Γ. They were interpolated to 4×4×4 wavevectors. The long-ranged forces of the Born charges are left out in this cell, where the filled and empty levels at that k-point, which may be a defect's, lie within 0.5 eV, and the levels there are smeared by 0.05 eV. A mode's diffusivity sums its couplings to the others by the heat flux, and we gave that sum's delta function a Gaussian's standard deviation of 0.25 meV, which is four spacings of the lower half of the modes. The modes have Bose–Einstein statistics, and the structure is frozen at every temperature. Anharmonicity, the long free paths of sound waves, any electrons' heat and a film's interfaces are left out.", "known_error": "It usually reads low, and it failed its check on changes. For about 35 chalcogenide glasses and films at room temperature, it gave a median of about 0.75 of the measured value, and 0.6 to 1.15 for eight in ten. Most bulk selenides read about 0.7, as did Ge₂Sb₂Te₅, the best-measured film, while one laboratory's films and two Te-rich glasses mostly read high. It followed the changes among bulk Ge–Ga–Se glasses, but among like tellurides it did worse than assuming none. Other temperatures are unchecked, and many such glasses soften or crystallise below 600 K.", "cautions": ["Some of these results are doubtful; see the notes after them."], "at_300_k_w_per_m_k": 0.155, "along_x_y_and_z_at_300_k_w_per_m_k": [0.181, 0.134, 0.149], "by_temperature_w_per_m_k": {"100 K": 0.147, "150 K": 0.152, "200 K": 0.154, "250 K": 0.155, "300 K": 0.155, "400 K": 0.156, "500 K": 0.156, "600 K": 0.156}, "notes_on_the_results": {"cautions": ["In this cell, some interpolated modes away from Γ are imaginary, and are left out.", "In this cell, halving or doubling the Gaussian changes the value at 300 K by 20%.", "In this cell, halving or doubling the Gaussian changes the value at 100 K by 21%."]}}, "notes_on_the_results": {"remarks": ["3 of the 6 melts showed Bragg peaks at first, and ended amorphous only when cooled again, faster.", "2 of the 6 melts ended with crystallites or stacked layers, and are left out."]}, "run_times": ["r²SCAN+rVV10 relaxation, perturbation theory and Allen–Feldman sums in our DFT code (100 atoms): 3,711 s on 16 vCPUs (AMD EPYC)."]}